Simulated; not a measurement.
{"property": "core-level binding energies and their shifts (XPS)", "surface": "hydroxylated anatase TiO₂(001), with 4.7 terminal OH per nm²", "species": "What this step leaves on the surface.", "step": "First ligand exchange, on hydroxylated anatase TiO₂(001), with 4.7 terminal OH per nm²: SiMe₃(NMe₂) binds at O–H and loses NMe₂ as HNMe₂", "equation": "O–H* + SiMe₃(NMe₂) → O–SiMe₃* + HNMe₂", "notation": "A star marks what is bound to the surface. Me is methyl and NMe₂ is dimethylamido.", "molecules": ["SiMe₃(NMe₂), (dimethylamino)trimethylsilane (DMATMS)", "HNMe₂, dimethylamine"], "structure_from": "r²SCAN+rVV10 in our DFT code relaxed it, after a search with a learned potential. In that functional the step's energy is -1.07 eV, where a negative one is downhill. That doesn't show that the step occurs, and the product may have lower forms.", "series": ["Core levels after a step on several surfaces: SiMe₃(NMe₂) binds at X–H and loses NMe₂ as HNMe₂, changing the surface", "Core levels after a step on hydroxylated anatase TiO₂(001), with 4.7 terminal OH per nm²: a precursor of Si binds at O–H and loses NMe₂ as HNMe₂, changing the rest of the precursor"], "slab": "The slab was cut from the bulk crystal, with 4 trilayers, of which the lowest 2 are held. Split water has opened every third row of its Ti–O–Ti bridges, at places that were sought with the learned potential PET-MAD and ranked in r²SCAN+rVV10. Its back has the same ending, which is held too. Here its cell has 78 O, 36 Ti, 20 H, Si and 3 C in all, on 1.28 nm², which makes 0.78 of the added species per nm². The spacing of the opened rows is this cell's, and the slab leaves out the real clean face's reconstruction. One OH in six gives no hydrogen bond.", "definition": "A binding energy is the energy that takes one electron out of that atom's core shell, with the other electrons relaxed and the nuclei held, as in the main line of an X-ray photoelectron spectrum (XPS). It counts from the clean face's vacuum level, with the substrate's own lines held where they are on the clean face, as spectra are aligned in practice. A measured spectrum counts from the sample's Fermi level, and so lies several eV lower, so it's the distances between the lines here, the substrate's included, that compare with one. A shift is this line less the other, so that a positive one is a higher binding energy. Its initial-state part is the change in the depth of the shell's Kohn–Sham level without a hole, and its final-state part is the rest, which is negative where the hole is better screened. Satellites, multiplets and vibrations are left out.", "method": "Plane-wave PAW DFT in VASP 6.6.1, in r²SCAN, HSE06 and PBEsol, all on that one structure, with a cutoff of 450 eV, real-space projectors, Gaussian smearing of 0.05 eV, a shifted 2×2 mesh, and the Coulomb kernel cut off across the vacuum. The PAW files are O, Ti_sv, H, Si_GW and C. Each energy is the difference of two self-consistent total energies, with and without the hole (ΔSCF). The hole is spherical and has no spin, and the rest of the core is frozen. The runs have no spin. The electron leaves the slab. Our own classical correction turns the thin slab, with a hole in every cell, into a thick solid with one hole. It treats the hole as a charge in a layered dielectric (after Komsa and Pasquarello, Phys. Rev. Lett. 110, 095505, 2013), whose permittivity is the slab's own answer to a field in r²SCAN. With a hole the bands' fillings are held, with few or no empty bands, so VASP's warnings of too few bands and of their order are expected. The energy is minimised until a step gains under 3 meV, or for at most 16 steps (twice, if those still gain over 30), in PBEsol from the ground state's orbitals, and then in each other functional from the last one's. That aims at the state which grows out of the ground state, though where the hole pulls an empty level down, electrons can drift into it. HSE06 took one point of that mesh, plus r²SCAN's change from there to the whole mesh. Charges are Bader's, from critic2, and count the hole's own. They're only a rough guide to a shift, since a hole makes its atom's basin swell, and the border between two atoms of one element moves easily. So a species' gain of Bader electrons overstates what the hole draws from the slab, most of all where its atom is bonded to the surface. A bond here is a distance within about 0.4 Å of the sum of two covalent radii. For H that is 0.3 Å, so a line's fragment may be named without an H that bridges to the surface.", "scale": "The calculation gives only differences, so each functional is made to match one measured line of each element, which no shift depends on: Si 2p3/2 at 107.1 eV in SiH4 gas (our estimate from the 107.3 eV that Ozaki et al., 2016 give for Si 2p, which we take for the doublet's centre); C 1s at 290.84 eV in CH4 gas (as given by Wang and Chong, 2025); O 1s at 539.9 eV in H2O gas (as given by Ozaki et al., 2016); Ti 2p3/2 at 453.8 eV from the Fermi level in titanium (as given by the X-Ray Data Booklet), with HSE06 made to match r²SCAN on TiCl4 gas instead. ", "known_errors": "Our lab check was on OH, water and small molecules on oxides, half of them on TiO₂. r²SCAN missed 14 measured shifts between two lines of one element in one sample by 0.30 eV on average, or 11% of their mean size (HSE06 by 0.31 eV and PBEsol by 0.29 eV), and by 1.1 at most, and had the right sign in 14 of the 14 of 0.2 eV or more. It missed 4 distances between lines of unlike elements by 0.34 eV on average, or 0.16% (HSE06 by 0.26 eV and PBEsol by 0.53 eV), and by 0.5 at most. That met our own marks. It had no case like this one, with such a species on this sort of substrate, so these values' errors may be larger. The scale of Ti is set in a metallic crystal, and carries over to other materials less well. On such scales r²SCAN's binding energies of gases were off from measurements by -0.1 to +0.1 eV for Sn, -1.2 to -0.3 eV for Ti, -1.1 to -0.3 eV for Cr, +0.3 to +0.4 eV for Fe and +0.2 to +0.9 eV for Co (at most 0.3%), and no other element was tested. A distance between such a line and another element's has that error too, and shifts between like compounds should be surer. On the molecules by which we chose the PAW files, r²SCAN's shifts differed on average from those of all-electron PySCF, whose whole core relaxes, by 0.18 eV for Si (7%; 6 molecules; 0.11 eV in the final-state part alone), 0.05 eV for C (1%; 10 molecules; 0.03 eV in the final-state part alone), 0.03 eV for O (2%; 8 molecules; 0.05 eV in the final-state part alone) and 0.09 eV for Ti (3%; 3 molecules; 0.10 eV in the final-state part alone). In tests on a few insulators and semiconductors, a line moved by 0.03 eV on average and 0.16 at most with the holes twice as far apart, at the same coverage (21 holes, in PBEsol); by 0.03 eV on average and 0.10 at most with a thicker slab (9 holes, in PBEsol); by 0.01 eV on average and 0.08 at most with a finer k-mesh (15 holes, in PBEsol); by 0.03 eV on average and 0.13 at most with a cutoff of 600 eV and exact projectors (9 holes, in r²SCAN). Between our thin slabs of one compound, the distance of the substrate's own lines from each other varies by up to about 0.4 eV (0.7 in SrTiO₃). No shift of a surface species from a free molecule was checked against measurements, and such a one also has the error of the face's vacuum level. The lines are for this coverage, and include the field of the species in the other cells. In three PBEsol tests outside metals, a quarter of the coverage moved a line by 0.14 to 0.37 eV, or 14 to 27% of the species' change to the vacuum level. A line also depends on its structure: bonds 0.02 Å shorter moved one molecule's Hf 4f by 0.22 eV.", "substrate": {"about": "Its own lines are of a hole on one atom near the clean slab's middle, which is only 5 Å under its outermost atoms, moved by their initial-state shifts to the mean of that element's atoms there.", "binding_energy_eV": {"Ti 2p3/2": {"r²SCAN": 463.5, "HSE06": 463.84, "PBEsol": 463.03}, "O 1s": {"r²SCAN": 535.65, "HSE06": 535.76, "PBEsol": 535.69}}, "standard_deviation_of_those_atoms'_levels_in_r²SCAN_eV": {"Ti": 0.06, "O": 0.12}, "electronic_permittivity_in_the_slab's_middle_in_r²SCAN": 5.7, "change_of_the_vacuum_level_from_the_clean_face's_in_r²SCAN_eV": -0.25}, "lines": [{"line": "Si 2p3/2", "atom": "Si1", "which_is": "Si in C3H9Si, bonded to 3 C, and to O of the surface", "atoms_like_it_with_itself": 1, "bond_lengths_ang": {"C": [1.86, 1.86, 1.86], "surface O": [1.69]}, "height_over_the_clean_face's_outermost_heavy_atom_ang": 1.7, "binding_energy_eV": {"r²SCAN": 105.96, "HSE06": 106.0, "PBEsol": 105.91}, "shifts": [{"from": "free SiMe3(NMe2)'s Si bonded to N and 3 C", "eV": {"r²SCAN": 0.1, "HSE06": 0.13, "PBEsol": 0.05}, "initial-state_part_in_r²SCAN_eV": 1.07, "final-state_part_in_r²SCAN_eV": -0.97}], "in_r²SCAN": {"bader_charge_without_and_with_the_hole_e": [2.9, 2.18], "species'_gain_of_bader_electrons_with_the_hole": 0.22, "correction_for_the_hole's_images_already_included_eV": 2.91}}, {"line": "C 1s", "atom": "C2", "which_is": "C in C3H9Si, bonded to 3 H and Si", "atoms_like_it_with_itself": 3, "bond_lengths_ang": {"H": [1.09, 1.09, 1.09], "Si": [1.86]}, "height_over_the_clean_face's_outermost_heavy_atom_ang": 1.9, "binding_energy_eV": {"r²SCAN": 289.18, "HSE06": 289.22, "PBEsol": 289.2}, "shifts": [{"from": "free SiMe3(NMe2)'s C bonded to 3 H and Si", "eV": {"r²SCAN": -0.5, "HSE06": -0.47, "PBEsol": -0.54}, "initial-state_part_in_r²SCAN_eV": 0.49, "final-state_part_in_r²SCAN_eV": -0.99}], "in_r²SCAN": {"bader_charge_without_and_with_the_hole_e": [-0.78, -1.42], "species'_gain_of_bader_electrons_with_the_hole": 0.08, "correction_for_the_hole's_images_already_included_eV": 2.95}}, {"line": "O 1s", "atom": "O3", "which_is": "surface O bonded to Ti, and to Si of the species", "atoms_like_it_with_itself": 1, "bond_lengths_ang": {"Ti": [1.82], "species Si": [1.69]}, "hydrogen_bonds": ["accepted from O, 1.62 Å from the H"], "height_over_the_clean_face's_outermost_heavy_atom_ang": 0.1, "binding_energy_eV": {"r²SCAN": 536.28, "HSE06": 536.29, "PBEsol": 536.34}, "shifts": [{"from": "the substrate's own line", "eV": {"r²SCAN": 0.63, "HSE06": 0.53, "PBEsol": 0.65}, "initial-state_part_in_r²SCAN_eV": -0.19, "final-state_part_in_r²SCAN_eV": 0.82}], "in_r²SCAN": {"bader_charge_without_and_with_the_hole_e": [-1.37, -0.83], "correction_for_the_hole's_images_already_included_eV": 2.62}}], "agreement_of_the_functionals": {"shifts_whose_sign_they_agree_on": 2, "shifts_whose_sign_they_disagree_on": 0, "other_shifts_within_0.1_eV_of_zero_in_one_or_more": 1, "their_mean_span": "0.09 eV, or 21% of the shifts' mean size"}, "clean_face's_top_atoms'_binding_energies_in_r²SCAN_eV": ["O bonded to H and Ti, 0.1 Å deep: 536.17", "O bonded to H and Ti, 0.1 Å deep: 536.97", "O bonded to 2 Ti, 0.9 Å deep: 535.73", "O bonded to 3 Ti, 1.9 Å deep: 535.79", "O bonded to 3 Ti, 3.5 Å deep: 535.63"], "structure": {"about": "In Å, with z along the outward normal. The atoms with lines are numbered, and the rest of the species and the slab's nearest atoms follow.", "cell_ang": [[11.325, 0.0, 0.0], [0.0, 11.325, 0.0], [0.0, 0.0, 25.0]], "atoms": ["Si1 0.00 0.00 0.00", "C2 0.88 1.62 0.21", "O3 -0.16 -0.34 -1.65", "C 1.02 -1.37 0.74", "H 2.03 -1.37 0.32", "H 1.11 -1.23 1.81", "H 0.57 -2.35 0.57", "H 0.27 2.47 -0.10", "H 1.81 1.64 -0.36", "H 1.14 1.76 1.27", "C -1.73 0.04 0.68", "H -1.72 0.25 1.76", "H -2.23 -0.91 0.53", "H -2.32 0.81 0.19", "H -0.13 -1.96 -1.83", "Ti -0.21 0.59 -3.21", "H 2.27 -2.93 -1.63", "O -0.01 -2.93 -1.94", "H 3.63 -1.42 -1.78", "O -0.24 2.28 -2.69", "O 1.67 0.33 -3.67", "O -2.12 0.28 -3.63", "O 3.52 2.30 -2.61", "O 3.80 -0.43 -1.81", "O 3.20 -2.93 -1.90", "H -3.99 -2.01 -1.73", "O -4.32 -0.46 -1.81", "Ti 3.57 0.61 -3.24", "O -3.92 -3.00 -1.81", "O -0.22 0.16 -5.19", "O -3.94 2.30 -2.64"]}, "run_times": ["the ground state of a slab in VASP, in PBEsol and then r²SCAN, with its answer to a field (138 atoms): 1,661 s on 16 vCPUs (Intel Xeon).", "the ground state of a slab in VASP, in PBEsol and then r²SCAN and then HSE06 (138 atoms): 6,019 s on 16 vCPUs (Intel Xeon).", "a core hole of a slab in VASP, in PBEsol and then r²SCAN, 3 runs (138 atoms): 697 to 787 s each on 16 vCPUs (AMD EPYC).", "a core hole of a slab in VASP, in PBEsol and then r²SCAN and then HSE06, 3 runs (138 atoms): 2,719 to 3,473 s each on 16 vCPUs (AMD EPYC)."]}